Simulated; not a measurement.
{"formula": "CsAuF6", "space_group": "R-3", "property": "large polarons", "method": {"name": "r²SCAN, by Fröhlich's model and Feynman's solution of it, from the band masses, the Born charges and the vibrations at Γ", "program": "dft", "known_error": "In our tests on six simple semiconductors and halides, the electrons' coupling lay within 20% of the value that follows from measurements in five (listed by Devreese, arXiv:cond-mat/0004497) and was half of it in CuCl (whose measured phonon we took from memory), and holes, edges of d or f bands and compounds of Pb, Bi or Po weren't tested."}, "notes": ["Spin–orbit coupling is left out. Where an edge is made of the levels of Au, other than s levels, it can change that carrier's mass severalfold, and the other values change with the mass.", "Masses are in electron masses, at the polar phonons' energy from each band edge, and α is the Fröhlich coupling. The model leaves out short-range forces, which can trap a carrier whatever its α.", "Here k is in the reciprocal vectors of the cell that is given.", "The remaining notes are on the crystal's structure and ground state.", "In our tests on compounds of Rh, Ir, Pd, Pt or Au with oxygen or a halogen, the gap in r²SCAN was typically 30 to 50% narrower than HSE06's, which may itself be too wide.", "With spin–orbit coupling a gap in r²SCAN is usually too narrow, so it needn't be nearer the real one than the gap without."], "caution": "Some of these results are doubtful; see the notes after them.", "values": {"electron_frohlich_coupling": null, "electron_polaron_binding_meV": null, "electron_polaron_mass_m_e": null, "hole_frohlich_coupling": null, "hole_polaron_binding_meV": null, "hole_polaron_mass_m_e": null, "mean_longitudinal_polar_phonon_meV": 17}, "structure": {"cell": {"a": 7.864, "c": 7.968}, "sites": [["Cs", "3a", 0, 0, 0], ["Au", "3b", 0, 0, 0.5], ["F", "18f", 0.0496, 0.2165, 0.6411]], "relaxed_in": "r²SCAN", "starting_structure": "a calculated one from the Materials Cloud three-dimensional crystals database, as copied in the data set Massive Atomic Diversity"}, "ground_state": {"method": "r²SCAN", "program": "dft", "energy_above_hull_meV_per_atom": 0, "magnetic_order": "none"}, "notes_on_the_results": {"notes": ["ε∞ is 2.44 and ε₀ is 4.41, and 1/ε∞ − 1/ε₀, as a mean over directions, is 0.184. The longitudinal polar modes that screen most lie between 10 and 81 meV. One mean stands for them only roughly.", "Electrons, at the zone-boundary point k = (0.5, 0.5, 0): the conductivity mass is 4.4, and α uses ⟨√m⟩² = 5.6. Summed over the polar modes, α is 13.21, and with a mean phonon of 17 meV the length √(ħ/2mω) is 6.3 Å. The polaron is bound by 372 meV, and its mass is 6300. With the band's anisotropy, the coupling is taken to add to the polaron's mass as α = 17.12 would in a round band. By direction and band, the masses run from about 2.0 to 17 or more, so one mass stands for them only roughly. The polaron's binding and mass are unsure, since so strongly coupled a carrier may well trap itself and hop, which a large polaron's model doesn't describe. None of these numbers for the electrons counts as a value, since in r²SCAN another valley at Γ, or a flat stretch of the band, lies within 0.05 eV of their edge, and the model leaves that out.", "Holes, at the zone-boundary point k = (0.5, 0.5, 0): the conductivity mass is 6.5, and α uses ⟨√m⟩² = 7.9. Summed over the polar modes, α is 15.81, and with a mean phonon of 17 meV the length √(ħ/2mω) is 5.3 Å. The polaron is bound by 510 meV, and its mass is 15000. With the band's anisotropy, the coupling is taken to add to the polaron's mass as α = 19.01 would in a round band. By direction and band, the masses run from about 3.4 to 30 or more, so one mass stands for them only roughly. The polaron's binding and mass are unsure, since so strongly coupled a carrier may well trap itself and hop, which a large polaron's model doesn't describe. None of these numbers for the holes counts as a value, since in r²SCAN another valley at a point near k = (0.27, 0.23, 0.63), or a flat stretch of the band, lies within 0.05 eV of their edge, and the model leaves that out."]}, "run_times": {"this_property": ["r²SCAN DFPT Γ-point phonons, permittivity and Born charges with their ground state (8 atoms, 5×5×5 k-mesh, further k-points of its own for the field's response): 16 s on 16 vCPUs (AMD EPYC).", "r²SCAN single point with band energies, 7 runs (8 atoms, 81 k-points): from 5 s (bands at 3 k-points) to 19 s (bands at 189 k-points) on 4 vCPUs (AMD EPYC), summing to 53 s.", "Together these used 7.8 vCPU-minutes."]}}